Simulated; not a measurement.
{"material": "Hf(0001) on Zr-ended ZrB₂(0001) (aluminium diboride structure)", "family": "metal films on borides", "design": {"metal": "Hf(0001)", "substrate": "ZrB2(0001):Zr"}, "interface": "Hf(0001) on Zr-ended ZrB₂(0001) (aluminium diboride structure)", "metal_structure": "hcp", "model": "A clean film on a clean face, at 0 K. It is strained to a common cell with at least six of its atoms to a layer, and never to a smaller one or a multiple of that, even where the two lattices match, so it usually meets the face at many different sites. The work of adhesion is the work to part them, or twice the metal's surface energy if that is less. The contact angle follows from it by the Young–Dupré equation.", "method": "r²SCAN+rVV10 with PAW at 450 eV, in the DFT code. The learned potential PET-MAD searched for the face's reconstruction and the film's placing, and DFT relaxed the lowest that it found, with the ceramic's lower half held and the film's outer layers rigid. There is no dipole correction. Each material's crystal and surface energy, and an insulator's band edges, were calculated once beforehand, and aren't among this design's timed runs.", "check_against_measurements": {"summary": "The work of adhesion was compared with published wetting, mostly read at second hand (Samsonov 1973, Passerone 2006 and 2007, and others). Nearly all is of liquid drops, whose works were divided by 0.78, the median ratio of the liquids' measured tensions to the calculated surface energies. On 18 pairs, changes were 1.21 J/m² off, against 1.36 for predicting none. All 18 were calculated to wet fully, though 13 were measured at over 90°, perhaps on oxidised faces. Each value is then twice the metal's surface energy, whatever the substrate. With one disputed pair, Cu on TiB₂, the method is no better than predicting no change. The height is unchecked. Those pairs are all on TiB₂, ZrB₂ and HfB₂, so the other borides are unchecked, as are films of Sb, Bi and compounds.", "properties": {"work of adhesion": {"bar": "missed, with an error in a change of 1.21 J/m² where at most 0.45 was allowed, and 55% of signs right where 80% were needed", "least_change_taken_as_resolved": "1.3 J/m²"}}}, "work_of_adhesion_J_per_m2": 3.98, "work_to_part_J_per_m2": 3.98, "work_to_part_before_sides_relax_J_per_m2": 4.04, "work_to_part_by_PET_MAD_J_per_m2": 3.58, "given_back_as_sides_relax_J_per_m2": {"film": 0.05, "ceramic": 0.01}, "contact_angle_degrees": 33, "metal_surface_energy_J_per_m2": 2.17, "ceramic_surface_energy_mean_of_both_faces_J_per_m2": 4.35, "first_layer_above_highest_ceramic_atom_angstrom": 2.78, "first_layer_to_nearest_ceramic_atom": {"Hf–B": {"least_angstrom": 4.45, "mean_angstrom": 4.59, "film_atoms": 7, "film_atoms_near_the_least": 6, "near_means_within_angstrom": 0.35}, "Hf–Zr": {"least_angstrom": 2.93, "mean_angstrom": 3.05, "film_atoms": 7, "film_atoms_near_the_least": 7, "near_means_within_angstrom": 0.35}}, "in_the_top_angstrom_of_a_cell_of_the_bare_face": "1 Zr", "area_angstrom2": 60.7, "film_principal_strains": [-0.0069, -0.0069], "angle_as_laid_between_film_shortest_in_plane_bond_and_face_shortest_repeat_degrees": 21.8, "k_mesh": [4, 4, 1], "structure_relaxed_by_PET_MAD": {"cell_angstrom": [[-6.328, -5.48, 0.0], [1.582, -8.22, 0.0], [0.0, 0.0, 30.149]], "elements": ["B", "B", "B", "B", "B", "B", "B", "B", "B", "B", "B", "B", "B", "B", "Zr", "Zr", "Zr", "Zr", "Zr", "Zr", "Zr", "B", "B", "B", "B", "B", "B", "B", "B", "B", "B", "B", "B", "B", "B", "Zr", "Zr", "Zr", "Zr", "Zr", "Zr", "Zr", "B", "B", "B", "B", "B", "B", "B", "B", "B", "B", "B", "B", "B", "B", "Zr", "Zr", "Zr", "Zr", "Zr", "Zr", "Zr", "Hf", "Hf", "Hf", "Hf", "Hf", "Hf", "Hf", "Hf", "Hf", "Hf", "Hf", "Hf", "Hf", "Hf", "Hf", "Hf", "Hf", "Hf", "Hf", "Hf", "Hf", "Hf", "Hf", "Hf", "Hf", "Hf", "Hf", "Hf"], "positions_angstrom": [[-3.163, -9.134, 5.5], [-4.745, -6.394, 5.5], [-1.581, -6.393, 5.5], [-3.163, -3.653, 5.5], [0.001, -3.653, 5.5], [0.001, -9.134, 5.5], [-4.745, -11.874, 5.5], [-1.583, -10.046, 5.5], [-3.165, -7.306, 5.5], [-0.001, -7.306, 5.5], [-1.583, -4.566, 5.5], [-4.746, -10.046, 5.5], [-0.001, -1.826, 5.5], [-4.747, -4.566, 5.5], [-3.164, -10.96, 7.142], [-4.746, -8.22, 7.142], [-1.582, -8.22, 7.142], [-3.164, -5.48, 7.142], [0.0, -5.48, 7.142], [-1.582, -2.74, 7.142], [-4.746, -13.7, 7.142], [-3.164, -9.134, 8.954], [-4.746, -6.394, 8.954], [-1.582, -6.393, 8.954], [-3.164, -3.653, 8.954], [0.0, -3.653, 8.954], [0.0, -9.134, 8.954], [-4.746, -11.874, 8.954], [-1.582, -10.047, 8.954], [-3.164, -7.307, 8.954], [0.0, -7.307, 8.954], [-1.582, -4.567, 8.954], [-4.746, -10.047, 8.954], [0.0, -1.827, 8.954], [-4.746, -4.567, 8.954], [-3.167, -10.96, 10.733], [-4.749, -8.218, 10.731], [-1.581, -8.219, 10.735], [-3.165, -5.478, 10.731], [-0.0, -5.479, 10.731], [-1.583, -2.74, 10.733], [-0.001, 0.001, 10.733], [-3.166, -9.13, 12.502], [-4.745, -6.387, 12.508], [-1.578, -6.39, 12.506], [-3.173, -3.649, 12.509], [-0.0, -3.651, 12.512], [0.001, -9.14, 12.511], [-4.751, -11.877, 12.514], [-1.587, -10.049, 12.506], [-3.161, -7.301, 12.501], [0.006, -7.308, 12.512], [-1.58, -4.568, 12.508], [-4.748, -10.038, 12.509], [-0.006, -1.825, 12.513], [-4.749, -4.565, 12.513], [-3.205, -10.947, 14.244], [-4.738, -8.178, 14.247], [-1.571, -8.218, 14.217], [-3.146, -5.47, 14.256], [0.014, -5.476, 14.275], [-1.6, -2.774, 14.257], [1.592, -8.242, 14.288], [-8.298, -13.628, 17.129], [-7.812, -10.49, 16.994], [-7.306, -7.317, 17.071], [-5.334, -12.413, 17.043], [-4.893, -9.415, 17.014], [-10.775, -11.702, 16.969], [-8.617, -16.798, 17.08], [-7.562, -15.33, 19.542], [-7.127, -12.194, 19.54], [-6.676, -9.072, 19.533], [-6.211, -5.918, 19.564], [-4.162, -11.026, 19.547], [-10.096, -13.382, 19.537], [-9.609, -10.27, 19.551], [-8.257, -13.632, 22.135], [-7.805, -10.501, 22.135], [-7.353, -7.369, 22.135], [-5.319, -12.458, 22.135], [-4.867, -9.326, 22.135], [-10.743, -11.675, 22.135], [-8.709, -16.764, 22.135], [-7.579, -15.328, 24.649], [-7.127, -12.197, 24.649], [-6.675, -9.065, 24.649], [-6.223, -5.934, 24.649], [-4.189, -11.022, 24.649], [-10.065, -13.371, 24.649], [-9.613, -10.24, 24.649]]}, "structure_relaxed_by_DFT": {"cell_angstrom": [[-6.328, -5.48, 0.0], [1.582, -8.22, 0.0], [0.0, 0.0, 30.149]], "elements": ["B", "B", "B", "B", "B", "B", "B", "B", "B", "B", "B", "B", "B", "B", "Zr", "Zr", "Zr", "Zr", "Zr", "Zr", "Zr", "B", "B", "B", "B", "B", "B", "B", "B", "B", "B", "B", "B", "B", "B", "Zr", "Zr", "Zr", "Zr", "Zr", "Zr", "Zr", "B", "B", "B", "B", "B", "B", "B", "B", "B", "B", "B", "B", "B", "B", "Zr", "Zr", "Zr", "Zr", "Zr", "Zr", "Zr", "Hf", "Hf", "Hf", "Hf", "Hf", "Hf", "Hf", "Hf", "Hf", "Hf", "Hf", "Hf", "Hf", "Hf", "Hf", "Hf", "Hf", "Hf", "Hf", "Hf", "Hf", "Hf", "Hf", "Hf", "Hf", "Hf", "Hf", "Hf"], "positions_angstrom": [[-3.163, -9.134, 5.5], [-4.745, -6.394, 5.5], [-1.581, -6.393, 5.5], [-3.163, -3.653, 5.5], [0.001, -3.653, 5.5], [0.001, -9.134, 5.5], [-4.745, -11.874, 5.5], [-1.583, -10.046, 5.5], [-3.165, -7.306, 5.5], [-0.001, -7.306, 5.5], [-1.583, -4.566, 5.5], [-4.746, -10.046, 5.5], [-0.001, -1.826, 5.5], [-4.747, -4.566, 5.5], [-3.164, -10.96, 7.142], [-4.746, -8.22, 7.142], [-1.582, -8.22, 7.142], [-3.164, -5.48, 7.142], [0.0, -5.48, 7.142], [-1.582, -2.74, 7.142], [-4.746, -13.7, 7.142], [-3.164, -9.134, 8.954], [-4.746, -6.394, 8.954], [-1.582, -6.393, 8.954], [-3.164, -3.653, 8.954], [0.0, -3.653, 8.954], [0.0, -9.134, 8.954], [-4.746, -11.874, 8.954], [-1.582, -10.047, 8.954], [-3.164, -7.307, 8.954], [0.0, -7.307, 8.954], [-1.582, -4.567, 8.954], [-4.746, -10.047, 8.954], [0.0, -1.827, 8.954], [-4.746, -4.567, 8.954], [-3.166, -10.959, 10.738], [-4.747, -8.219, 10.735], [-1.581, -8.22, 10.741], [-3.164, -5.479, 10.733], [0.0, -5.48, 10.734], [-1.584, -2.74, 10.737], [-0.001, 0.0, 10.734], [-3.166, -9.13, 12.505], [-4.746, -6.39, 12.503], [-1.58, -6.39, 12.508], [-3.17, -3.651, 12.506], [-0.0, -3.652, 12.514], [0.0, -9.139, 12.508], [-4.749, -11.877, 12.509], [-1.586, -10.048, 12.508], [-3.163, -7.301, 12.506], [0.004, -7.309, 12.509], [-1.581, -4.566, 12.506], [-4.749, -10.041, 12.506], [-0.003, -1.828, 12.51], [-4.75, -4.567, 12.51], [-3.197, -10.954, 14.209], [-4.742, -8.191, 14.214], [-1.571, -8.217, 14.186], [-3.159, -5.466, 14.219], [0.011, -5.48, 14.233], [-1.598, -2.764, 14.221], [1.588, -8.24, 14.236], [-8.283, -13.629, 17.086], [-7.801, -10.484, 16.98], [-7.303, -7.333, 17.04], [-5.314, -12.43, 17.007], [-4.874, -9.414, 17.0], [-10.778, -11.709, 16.945], [-8.63, -16.808, 17.032], [-7.557, -15.343, 19.452], [-7.11, -12.19, 19.459], [-6.664, -9.08, 19.457], [-6.204, -5.932, 19.477], [-4.167, -11.032, 19.465], [-10.078, -13.377, 19.458], [-9.603, -10.27, 19.462], [-8.245, -13.64, 22.065], [-7.793, -10.508, 22.065], [-7.341, -7.377, 22.065], [-5.307, -12.466, 22.065], [-4.855, -9.334, 22.065], [-10.731, -11.683, 22.065], [-8.697, -16.772, 22.065], [-7.567, -15.336, 24.578], [-7.115, -12.205, 24.578], [-6.663, -9.073, 24.578], [-6.211, -5.942, 24.578], [-4.177, -11.03, 24.578], [-10.053, -13.379, 24.578], [-9.601, -10.248, 24.578]]}, "run_times": ["search of a film's placings with PET-MAD (91 atoms): 41 s on 16 vCPUs (AMD EPYC).", "r²SCAN+rVV10 relaxation of a slab, 5 runs (28 to 91 atoms): 52 to 434 s each on 16 vCPUs (AMD EPYC, Intel Xeon)."]}